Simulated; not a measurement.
{"formula": "Sr4Nb2O9", "space_group": "P6_3/m", "property": "electric field gradients and quadrupole couplings", "method": {"name": "r²SCAN", "program": "dft", "known_error": "In our tests on 74 crystals, 83 quadrupole couplings of various elements lay typically 10% from the measured ones, and within 25% four times in five, though small ones can be far off."}, "notes": ["The gradients are for atoms at rest. Vzz is the tensor's principal value of largest size. A coupling is the size of eQVzz/h, for the isotope's tabulated quadrupole moment Q (Stone, IAEA, INDC(NDS)-0833, 2021). A site's number counts its element's sites in the structure's order.", "The remaining notes are on the crystal's structure and ground state.", "In a wide-gap oxide of Ti, V, Nb, Ta, Mo or W, the gap in r²SCAN is typically 0 to 15% below the measured edge of absorption, by our tests."], "caution": "Some of these results are doubtful; see the notes after them.", "structure": {"cell": {"a": 5.883, "c": 15.692}, "sites": [["Sr", "2a", 0, 0, 0.25], ["Sr", "2b", 0, 0, 0], ["Sr", "4f", "1/3", "2/3", 0.1389], ["Nb", "4f", "1/3", "2/3", 0.6542], ["O", "6h", 0.448, 0.0374, 0.25], ["O", "12i", 0.0826, 0.3501, 0.6032]], "relaxed_in": "r²SCAN", "starting_structure": "a calculated one from the Materials Project"}, "values": {"sites": {"Sr1": {"Vzz_1e21_V_per_m2": 6.47, "asymmetry": 0.0, "isotope": "87Sr", "quadrupole_coupling_size_MHz": 47.7, "highest_NQR_line_MHz": 7.96}, "Sr2": {"Vzz_1e21_V_per_m2": -7.34, "asymmetry": 0.0, "isotope": "87Sr", "quadrupole_coupling_size_MHz": 54.1, "highest_NQR_line_MHz": 9.02}, "Sr3": {"Vzz_1e21_V_per_m2": 8.76, "asymmetry": 0.0, "isotope": "87Sr", "quadrupole_coupling_size_MHz": 64.6, "highest_NQR_line_MHz": 10.8}, "Nb": {"Vzz_1e21_V_per_m2": 8.38, "asymmetry": 0.0, "Vzz_axis": "along c", "isotope": "93Nb", "quadrupole_coupling_size_MHz": 64.8, "highest_NQR_line_MHz": 10.8}, "O1": {"Vzz_1e21_V_per_m2": 3.08, "asymmetry": 0.98, "isotope": "17O", "quadrupole_coupling_size_MHz": 1.91, "highest_NQR_line_MHz": 0.506}, "O2": {"Vzz_1e21_V_per_m2": 1.41, "asymmetry": 0.86, "isotope": "17O", "quadrupole_coupling_size_MHz": 0.873, "highest_NQR_line_MHz": 0.236}}}, "ground_state": {"method": "r²SCAN", "program": "dft", "energy_above_hull_meV_per_atom": 0, "magnetic_order": "none"}, "notes_on_the_results": {"notes": ["By Löwdin's projections, Nb's d orbitals hold 3.12 electrons, and dxy + dx²−y² − (dxz + dyz)/2 − dz² is +0.06, with z along the axis of Vzz. These counts move charge from anions to cations, so they compare only between sites with like neighbours, and to about 0.03 electron. A positive imbalance makes Vzz more positive, but uneven p orbitals, which aren't counted, often outweigh it.", "Where the asymmetry is near 1, Vzz's sign and axis say little.", "The remaining notes are on the crystal's structure and ground state.", "The crystal's relaxation began in space group P-1 with 30 atoms in the primitive cell, and ended within 0.03 Å of the higher symmetry of space group P6_3/m."]}, "run_times": {"this_property": ["r²SCAN single point with electric field gradients (30 atoms, 112 k-points): 16 s on 16 vCPUs (AMD EPYC).", "r²SCAN single point (30 atoms, 112 k-points): 29 s on 16 vCPUs (AMD EPYC).", "Together these used 12 vCPU-minutes."]}}